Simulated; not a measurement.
{"formula": "Sc2MgGa2", "space_group": "P4/mbm", "property": "surface energy and work function", "of": {"face": "(1 0 0)", "termination": "half a plane of Mg, with Ga at 0.89 Å beneath it as cut"}, "method": {"name": "r²SCAN on a slab", "program": "dft", "known_error": "In our r²SCAN tests, work functions were 0.2 eV too low on average and up to 0.7 (37 faces of 16 crystals), and five elements' mean surface energies within 21% of measurement; compounds' are untested."}, "notes": ["The surface stress is rough: in our test on one face of a metal, it went from 0.8 to 1.9 N/m with the mesh and the thickness.", "The cut leaves half of one plane on each side, and a face that ends in a whole plane can have very different values.", "The slab is bare and stoichiometric. A learned potential (PET-OMat) chose its cut and starting positions, from which r²SCAN relaxed it. A reconstruction may have been missed, and no other thickness was tried."], "structure": {"cell": {"a": 7.135, "c": 3.907}, "sites": [["Sc", "4g", 0.1732, 0.6732, 0], ["Mg", "2b", 0, 0, 0.5], ["Ga", "4h", 0.3754, 0.8754, 0.5]], "relaxed_in": "r²SCAN", "starting_structure": "a measured one from the Crystallography Open Database", "slab": {"atoms": 40, "thickness_A": 14.3, "surface_cell": {"a": 3.91, "b": 14.27, "gamma": 90.0}}}, "values": {"surface_energy_J_per_m2": 1.44, "work_function_eV": 3.87, "tensile_surface_stress_averaged_over_directions_N_per_m": 1.2, "outer_atoms_move_out_from_slab_middle_A": {"Mg": -0.08}}, "ground_state": {"method": "r²SCAN", "program": "dft", "energy_above_hull_meV_per_atom": 0, "magnetic_order": "none"}, "notes_on_the_results": {"notes": ["The cut breaks 14.4 Sc–Ga (2.91 Å), 14.4 Sc–Mg (3.28 Å), 7.2 Mg–Ga (2.82 Å), 3.6 Ga–Ga (2.51 Å) and 3.6 Sc–Sc (3.50 Å) bonds per nm², for the two new faces together.", "Another cut of this face gives 1.44 J/m², as the mean of its two sides."]}, "run_times": {"this_property": ["The learned potential PET-OMat, first guess at the structure, which DFT may not use (10 atoms): 12 s on 4 vCPUs (AMD EPYC).", "The learned potential PET-OMat, screening and relaxations of candidate slabs, 3 runs (at most 112 atoms): from 49 s (1 face) to 4.7 min (11 faces) on 16 vCPUs, summing to 6.3 min.", "r²SCAN relaxation in a fixed cell, 5 runs (cell with vacuum): from 41 s (20 atoms, 60 k-points, 5 steps) to 75 s (50 atoms, 24 k-points, 6 steps) on 16 vCPUs (AMD EPYC), summing to 5.2 min.", "r²SCAN single point, 8 runs: from 21 s (10 atoms, 1,120 k-points) to 1.8 min (50 atoms, 48 k-points, cell with vacuum) on 16 vCPUs, summing to 6.8 min.", "r²SCAN single point (10 atoms, 1,200 k-points): 91 s on 4 vCPUs (AMD EPYC).", "Together these used 5.0 vCPU-hours.", "These runs were for 5 cuts of its faces together."]}}